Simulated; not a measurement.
{"formula": "LuCuSn", "space_group": "P6_3mc", "property": "Seebeck coefficient against doping and temperature", "of": {"carriers": "holes"}, "method": {"name": "Boltzmann equation at a constant relaxation time, on HSE06's bands with spin–orbit coupling, as our own script fitted them to its levels and r²SCAN's", "program": "The DFT code and BoltzTraP2 26.3.1", "known_error": "In our tests on five undoped semimetals at 300 K, it had the wrong sign in two, and missed the measured coefficients by 8 to 79 μV/K, while it gave another, Fe₂VAl, a false gap of about 1 eV. In later tests with the DFT code on ScAs and WSi₂, whose bands overlap by over 1 eV, it had the right signs, and missed their small coefficients by up to 7 μV/K. Our only test on a doped crystal whose bands overlap by over 0.1 eV in r²SCAN was Cu₃SbSe₄, which is really a semiconductor, and there it missed measured coefficients by up to 370 μV/K."}, "notes": ["Each mass is that of one parabolic band with as many holes and the same conductivity or Seebeck coefficient. Those are of the holes alone, and count the undoped crystal's own among them. The Seebeck mass is null where no such band was found.", "The values without an axis are for grains of all orientations side by side.", "While one sign of carrier conducts, the coefficient depends on how the relaxation time changes with energy, and not on its length. The second set of values has scattering in proportion to the density of states, which in doped crystals missed measurements by more, nearly always falling short, and sometimes had the wrong sign. Among undoped semimetals it had the measured sign in CoSi, NbP, NbAs, TaAs and ScAs, but on r²SCAN's bands not in Fe₂VAl.", "Doping only moves the Fermi level in the static crystal's bands, which is crude at 10²¹ per cm³. Phonon drag and polarons are left out, and whether the crystal can be so doped or so heated isn't calculated.", "The remaining notes are on the crystal's structure and ground state.", "A real form can lie above another if it is made at high pressure or temperature. DFT can also misrank two forms, as r²SCAN puts rutile above anatase, and hcp Co above bcc."], "caution": "Some of these results are doubtful; see the notes after them.", "structure": {"cell": {"a": 4.457, "c": 7.114}, "sites": [["Lu", "2a", 0, 0, 0], ["Cu", "2b", "1/3", "2/3", 0.1679], ["Sn", "2b", "1/3", "2/3", 0.7689]], "relaxed_in": "r²SCAN", "starting_structure": "a calculated one from the Materials Project"}, "values": {"net_doping_per_cm3": [1e+18, 1e+19, 1e+20, 1e+21], "seebeck_coefficient_microvolt_per_K": {"300 K": [-9, -9, -9, -6], "600 K": [-18, -18, -18, -8], "900 K": [-26, -26, -25, -9]}, "seebeck_coefficient_with_scattering_by_density_of_states_microvolt_per_K": {"300 K": [2, 2, 2, -10], "600 K": [3, 3, 1, -17], "900 K": [1, 1, -1, -21]}, "seebeck_coefficient_by_axis_microvolt_per_K": {"a": {"300 K": [-9, -9, -10, -9], "600 K": [-19, -19, -19, -14], "900 K": [-27, -27, -27, -17]}, "c": {"300 K": [-8, -8, -7, 8], "600 K": [-14, -14, -13, 16], "900 K": [-18, -18, -16, 24]}}, "conductivity_over_relaxation_time_1e18_per_ohm_m_s": {"300 K": [130, 130, 130, 94], "600 K": [130, 130, 130, 98], "900 K": [130, 130, 130, 100]}, "conductivity_over_relaxation_time_by_axis_1e18_per_ohm_m_s": {"a": {"300 K": [170, 170, 160, 120], "600 K": [170, 170, 160, 120], "900 K": [170, 160, 160, 130]}, "c": {"300 K": [58, 58, 57, 52], "600 K": [58, 58, 57, 54], "900 K": [59, 59, 58, 58]}}, "undoped_seebeck_coefficient_microvolt_per_K": {"300 K": -9, "600 K": -18, "900 K": -26}, "undoped_seebeck_coefficient_with_scattering_by_density_of_states_microvolt_per_K": {"300 K": 2, "600 K": 3, "900 K": 1}, "undoped_seebeck_coefficient_by_axis_microvolt_per_K": {"a": {"300 K": -9, "600 K": -19, "900 K": -27}, "c": {"300 K": -8, "600 K": -14, "900 K": -18}}, "undoped_conductivity_over_relaxation_time_1e18_per_ohm_m_s": {"300 K": 130, "600 K": 130, "900 K": 130}, "undoped_conductivity_over_relaxation_time_by_axis_1e18_per_ohm_m_s": {"a": {"300 K": 170, "600 K": 170, "900 K": 170}, "c": {"300 K": 58, "600 K": 58, "900 K": 60}}, "undoped_carriers_of_each_sign_per_cm3": {"300 K": 5.8e+20, "600 K": 6e+20, "900 K": 6.3e+20}, "fermi_level_below_the_valence_band_top_eV": {"300 K": [0.99, 0.99, 1.01, 1.24], "600 K": [1.0, 1.0, 1.02, 1.24], "900 K": [1.01, 1.01, 1.03, 1.24]}, "conductivity_mass_in_electron_masses": {"300 K": [0.22, 0.22, 0.22, 0.33], "600 K": [0.22, 0.23, 0.23, 0.34], "900 K": [0.24, 0.24, 0.24, 0.35]}, "seebeck_mass_in_electron_masses": {"300 K": [0.2, 0.2, 0.19, null], "600 K": [0.19, 0.19, 0.19, 0.15], "900 K": [0.2, 0.19, 0.19, 0.21]}, "overlap_of_these_bands_eV": 1.29}, "ground_state": {"method": "r²SCAN", "program": "dft", "energy_above_hull_meV_per_atom": 14, "magnetic_order": "none"}, "notes_on_the_results": {"notes": ["The bands are r²SCAN's, corrected by a fit to HSE06's own levels at 62 k-points. Near the edges the fit misses a point that is left out of it by about 22 meV, on average.", "The bands have an overlap of 1.29 eV, against an overlap of 1.10 eV in r²SCAN with spin–orbit coupling. A narrow gap or an overlap can change much with the method, and these results with it. HSE06 was made self-consistent on a thin k-mesh, which can widen a narrow gap by about 0.05 eV.", "Within 0.3 eV of their top, the valence bands have maxima at a point near k = (0, 0, 0.08) (2 valleys). Here k is in the reciprocal axes of the conventional cell. Near the valence band's top the fit misses one of HSE06's own levels by 54 meV, so a valley there may be only the fit's, and the holes' masses and coefficients may be well off. Valleys with a barrier of under 15 meV between them count as one.", "BoltzTraP2 interpolated the bands from 745 k-points that symmetry leaves distinct, and misses further points in and around the overlap by about 3 meV.", "If the real crystal has a gap, even HSE06 may leave it too narrow or closed, since the structure was relaxed without one, which can move the bonds that set it.", "The undoped crystal's own electrons and holes change the coefficient by 10 μV/K or more up to 10²⁰ per cm³ at 300 K, up to 10²¹ at 600 K and up to 10²¹ at 900 K, and the second set's often at heavier doping and lower temperature too. Those values, of which some even have their sign reversed, hang on the overlap, and on giving electrons and holes the same relaxation time.", "The undoped values hang on the overlap, and the coefficient above all on the assumption that electrons and holes have the same relaxation time. At 300, 600 and 900 K the two sets disagree even in its sign, so the bands alone don't settle it.", "No doping that was calculated gives the coefficient the carriers' own sign, so they have no power factor.", "The remaining notes are on the crystal's structure and ground state.", "The crystal lies 14 meV per atom above another structure of this formula, one built by analogy with a form of LuAuSn, in space group F-43m."]}, "run_times": {"this_property": ["r²SCAN+SOC single point with band energies, 9 runs (6 atoms, 486 k-points): from 14 s (bands at 9 k-points) to 37 s (bands at 125 k-points) on 16 vCPUs (AMD EPYC), summing to 4.1 min.", "Gaussian-process model of a hybrid's correction to the bands, 5 runs: 1 to 2 s each on 4 vCPUs (AMD EPYC), summing to 9 s.", "HSE06+SOC single point with band energies, 4 runs (6 atoms, 48 k-points, light settings): from 2.2 min to 2.8 min (both of those: bands at 12 k-points) on 16 vCPUs (AMD EPYC), summing to 10 min.", "BoltzTraP2, band interpolation and Boltzmann transport (6 atoms, 22 bands, 745 irreducible k-points): 66 s on 4 vCPUs (AMD EPYC).", "BoltzTraP2, band interpolation and search for valleys (6 atoms, 22 bands, 745 irreducible k-points): 45 s on 4 vCPUs (AMD EPYC).", "Together these used 3.9 vCPU-hours."]}}